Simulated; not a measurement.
{"formula": "Sc5SiO5", "space_group": "C2/m", "property": "surface energy and work function", "of": {"face": "(1 1 0)", "termination": "half a plane of Sc, with O at 0.73 Å beneath it as cut"}, "method": {"name": "r²SCAN on a slab", "program": "dft", "known_error": "In our r²SCAN tests, work functions were 0.2 eV too low on average and up to 0.7 (37 faces of 16 crystals), and five elements' mean surface energies within 21% of measurement; compounds' are untested."}, "notes": ["The surface stress is rough: in our test on one face of a metal, it went from 0.8 to 1.9 N/m with the mesh and the thickness.", "The cut leaves half of one plane on each side, and a face that ends in a whole plane can have very different values.", "The cut breaks 16.2 Sc–O (2.33 to 2.55 Å) and 2.7 Sc–Si (2.36 Å) bonds per nm², for the two new faces together.", "The slab is bare and stoichiometric. A learned potential (PET-OMat) chose its cut and starting positions, from which r²SCAN relaxed it, with its middle held. A reconstruction may have been missed, and no other thickness was tried."], "caution": "Some of these results are doubtful; see the notes after them.", "values": {"surface_energy_J_per_m2": null, "work_function_eV": 2.63, "tensile_surface_stress_averaged_over_directions_N_per_m": -0.4, "outer_atoms_move_out_from_slab_middle_A": {"Sc": -0.16}}, "structure": {"cell": {"a": 11.006, "b": 4.728, "c": 6.757, "beta": 116.22}, "sites": [["Sc", "2a", 0, 0, 0], ["Sc", "4i", 0.2799, 0, 0.6656], ["Sc", "4i", 0.3526, 0, 0.2025], ["Si", "2b", 0, 0.5, 0], ["O", "2d", 0, 0.5, 0.5], ["O", "4i", 0.1721, 0, 0.8433], ["O", "4i", 0.2025, 0, 0.3225]], "relaxed_in": "r²SCAN", "starting_structure": "a guess, made by putting other elements into a known structure and scaling its cell", "slab": {"atoms": 66, "thickness_A": 12.8, "surface_cell": {"a": 6.76, "b": 11.11, "gamma": 99.8}}}, "ground_state": {"method": "r²SCAN", "program": "dft", "energy_above_hull_meV_per_atom": 429, "magnetic_order": "none"}, "notes_on_the_results": {"notes": ["Relaxed in a learned potential, the crystal would itself distort in this face's cell. That may have lowered the surface energy by up to 0.55 J/m², so it isn't given as a value. The slab's free planes may have distorted too, so its other values are less sure.", "Relaxing forms new Sc–O bonds of 1.94 Å in place of severed ones.", "The atoms of so soft a crystal can stay where the learned potential left them, with forces under the limit, so the outer atoms' moves are unsure.", "Another cut of this face, which the learned potential puts about as low or lower, wasn't calculated to the end or failed a check.", "The remaining notes are on the crystal's structure and ground state.", "The crystal's relaxation moved far from the starting structure."]}, "run_times": {"this_property": ["The learned potential PET-OMat, first guess at the structure, which DFT may not use (11 atoms): 9 s on 4 vCPUs (AMD EPYC).", "The learned potential PET-OMat, screening and relaxations of candidate slabs, 3 runs (at most 112 atoms): from 2.9 min (1 face) to 9.7 min (15 faces) on 16 vCPUs (AMD EPYC), summing to 16 min.", "r²SCAN relaxation in a fixed cell, 5 runs (cell with vacuum): from 67 s (55 atoms, 24 k-points, 7 steps) to 6.1 min (66 atoms, 24 k-points, 6 steps) on 16 vCPUs (Intel Xeon), summing to 13 min.", "r²SCAN single point, 10 runs: from 29 s (11 atoms, 1,280 k-points) to 4.0 min (66 atoms, 48 k-points, cell with vacuum) on 16 vCPUs, summing to 17 min.", "Together these used 12 vCPU-hours.", "These runs were for 5 cuts of its faces together."]}}